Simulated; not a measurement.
{"formula": "NaTlPb2Cl6", "space_group": "R3", "property": "electric field gradients and quadrupole couplings", "method": {"name": "r²SCAN+rVV10", "program": "dft", "known_error": "In our tests on 74 crystals, 83 quadrupole couplings of various elements lay typically 10% from the measured ones, and within 25% four times in five, though small ones can be far off."}, "notes": ["The gradients are for atoms at rest. Vzz is the tensor's principal value of largest size. A coupling is the size of eQVzz/h, for the isotope's tabulated quadrupole moment Q (Stone, IAEA, INDC(NDS)-0833, 2021). A site's number counts its element's sites in the structure's order.", "Spin–orbit coupling is left out, which can move the gradients at and beside Tl and Pb. In our tests it moved some heavy elements' by next to nothing, and Bi's in Bi₂Se₃ by over half.", "We haven't compared a gradient at Tl, Pb1 and Pb2 with measurement, so the known error doesn't cover it.", "The remaining notes are on the crystal's structure and ground state.", "Without spin–orbit coupling, the gap in r²SCAN+rVV10 of a halide of Tl or Pb is typically about 10% too narrow.", "With spin–orbit coupling a gap in r²SCAN+rVV10 is usually too narrow, so it needn't be nearer the real one than the gap without."], "structure": {"cell": {"a": 7.502, "c": 18.803}, "sites": [["Na", "3a", 0, 0, 0], ["Tl", "3a", 0, 0, 0.4798], ["Pb", "3a", 0, 0, 0.2081], ["Pb", "3a", 0, 0, 0.697], ["Cl", "9b", 0.0229, 0.3693, 0.2703], ["Cl", "9b", 0.0832, 0.7149, 0.7718]], "relaxed_in": "r²SCAN+rVV10", "starting_structure": "a calculated one from the Alexandria database"}, "values": {"sites": {"Na": {"Vzz_1e21_V_per_m2": 0.156, "asymmetry": 0.0, "isotope": "23Na", "quadrupole_coupling_size_MHz": 0.391, "highest_NQR_line_MHz": 0.196}, "Tl": {"Vzz_1e21_V_per_m2": 6.65, "asymmetry": 0.0}, "Pb1": {"Vzz_1e21_V_per_m2": -0.43, "asymmetry": 0.0}, "Pb2": {"Vzz_1e21_V_per_m2": 1.55, "asymmetry": 0.0}, "Cl1": {"Vzz_1e21_V_per_m2": 4.76, "asymmetry": 0.54, "Vzz_axis": "at 86° to its shortest bond (to Na)", "isotope": "35Cl", "quadrupole_coupling_size_MHz": 9.41, "highest_NQR_line_MHz": 4.93}, "Cl2": {"Vzz_1e21_V_per_m2": 7.6, "asymmetry": 0.23, "Vzz_axis": "at 15° to its shortest bond (to Pb)", "isotope": "35Cl", "quadrupole_coupling_size_MHz": 15.0, "highest_NQR_line_MHz": 7.57}}}, "ground_state": {"method": "r²SCAN+rVV10", "program": "dft", "energy_above_hull_meV_per_atom": 72, "magnetic_order": "none"}, "notes_on_the_results": {"notes": ["By Löwdin's projections, Cl1's p orbital along the axis of Vzz holds 1.76 electrons, and the two across it 1.88 each on average; Cl2's p orbital along the axis of Vzz holds 1.73 electrons, and the two across it 1.89 each on average. These counts move charge from anions to cations, so they compare only between sites with like neighbours, and to about 0.03 electron. In our tests an imbalance of under 0.2 electron followed the gradient poorly."]}, "run_times": {"this_property": ["r²SCAN+rVV10 single point with electric field gradients (10 atoms, 5×5×5 k-mesh): 31 s on 4 vCPUs (Intel Xeon).", "r²SCAN+rVV10 single point (10 atoms, 5×5×5 k-mesh): 32 s on 4 vCPUs (Intel Xeon).", "Together these used 4.2 vCPU-minutes."]}}